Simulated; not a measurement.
{"formula": "BaSrO2", "space_group": "R-3m", "property": "lattice thermal conductivity", "of": {"temperature_K": 300}, "method": {"name": "the phonons' Boltzmann equation with three-phonon, four-phonon and isotope scattering, and wave-like tunnelling between branches, on forces from r²SCAN", "program": "The DFT code, phono3py 4.13 and FourPhonon 1.3, with our own scripts for the force constants", "known_error": "In our test of r²SCAN near 300 K on 7 crystals with such strongly damped phonons, it was typically a factor of 1.4 from the measured value, and mostly too low."}, "notes": ["Ba and Sr are ordered here on sites with like surroundings, over which a real sample may mix them at random. The conductivity is the ordered model's. Scattering by disorder is left out, so the disordered alloy's may be several times lower, above all where it mixes unlike masses.", "The conductivity is a mean over directions, for the perfect lattice as it is at 0 K, whether or not that survives to this temperature.", "The force constants were fitted to the forces in 108 randomly displaced supercells, with Born charges found by perturbation theory with r²SCAN.", "The strongest bonds set the cubic forces' share, which says little of a loosely held atom.", "The carriers' medians are weighted by the heat that each mode carries, and that of the free path needn't be the product of the other two. These medians follow whichever modes still carry the heat, so more scattering can raise them.", "Branches are counted from the lowest at each wavevector.", "The phonons' mesh has 3,249 wavevectors, and a listed mode's share of the heat is that of all its equivalent wavevectors together. The modes nearest Γ also stand for the longer waves that the mesh misses, so their shares, and those of the lowest frequencies, depend on the mesh.", "Tunnelling between branches is in the conductivity, and is left out of the shares of the heat and of the medians.", "The grains' walls are taken to scatter every phonon. The values by axis within one grain have the bulk crystal's tunnelling.", "Wavevectors q are in the reciprocal axes of the conventional cell.", "The remaining notes are on the crystal's structure and ground state.", "The gap in r²SCAN is typically 20 to 30% too narrow, by our tests."], "caution": "Some of these results are doubtful; see the notes after them.", "values": {"conductivity_W_per_m_K": 3.9, "conductivity_by_axis_W_per_m_K": {"a": 3.9, "b": 3.9, "c": 4.0}, "isotopically_pure_conductivity_W_per_m_K": 4.0, "conductivity_in_100_nm_grains_W_per_m_K": 3.0, "conductivity_by_axis_within_one_100_nm_grain_W_per_m_K": {"a": 3.1, "b": 3.1, "c": 2.8}, "frequency_below_which_heat_is_carried_in_100_nm_grains_cm-1": {"50%": 84, "90%": 302}, "percent_of_heat_by_the_lowest_three_branches_in_100_nm_grains": 60, "lattice_thermal_diffusivity_mm2_per_s": 2.0, "isochoric_heat_capacity_MJ_per_m3_K": 1.99, "heat_carriers": {"median_free_path_nm": 14, "median_speed_km_per_s": 2.5, "median_lifetime_ps": 5.4, "percent_of_heat_capacity_that_carries_half_the_heat": 2.1}, "frequency_below_which_heat_is_carried_cm-1": {"50%": 65, "90%": 227}, "percent_of_heat_by_frequency_cm-1": {"0 to 50": 38, "50 to 100": 32, "100 to 150": 15, "150 to 200": 3, "200 to 250": 4, "250 to 300": 1, "300 to 350": 3, "350 to 400": 4, "over 400": 1}, "percent_of_heat_by_branch": {"1": 17, "2": 28, "3": 24, "4": 9, "5": 6, "6": 2, "7 to 12": 14}, "modes_that_carry_the_most_heat": [{"branch": 3, "at": "q = (1/19, 0, 0)", "equivalent_wavevectors": 6, "frequency_cm-1": 26, "speed_km_per_s": 4.9, "lifetime_ps": 32, "percent_of_heat": 3.5}, {"branch": 3, "at": "q = (0, 0, 1/3)", "equivalent_wavevectors": 2, "frequency_cm-1": 30, "speed_km_per_s": 5.0, "lifetime_ps": 68, "percent_of_heat": 3.4}, {"branch": 2, "at": "q = (1/19, 0, 1/3)", "equivalent_wavevectors": 6, "frequency_cm-1": 22, "speed_km_per_s": 2.6, "lifetime_ps": 94, "percent_of_heat": 2.8}, {"branch": 1, "at": "q = (0, 1/19, 1/3)", "equivalent_wavevectors": 6, "frequency_cm-1": 22, "speed_km_per_s": 2.7, "lifetime_ps": 78, "percent_of_heat": 2.5}, {"branch": 3, "at": "q = (0, 1/19, 1/3)", "equivalent_wavevectors": 6, "frequency_cm-1": 40, "speed_km_per_s": 4.8, "lifetime_ps": 23, "percent_of_heat": 2.4}, {"branch": 1, "at": "q = (1/19, 1/19, 0)", "equivalent_wavevectors": 6, "frequency_cm-1": 25, "speed_km_per_s": 2.6, "lifetime_ps": 63, "percent_of_heat": 1.6}, {"branch": 1, "at": "q = (1/19, 0, 1/3)", "equivalent_wavevectors": 6, "frequency_cm-1": 22, "speed_km_per_s": 2.6, "lifetime_ps": 48, "percent_of_heat": 1.5}, {"branch": 2, "at": "q = (1/19, 0, 0)", "equivalent_wavevectors": 6, "frequency_cm-1": 15, "speed_km_per_s": 2.8, "lifetime_ps": 40, "percent_of_heat": 1.4}], "heat_capacity_weighted_anharmonic_linewidth_percent_of_frequency": 4.7, "cubic_forces_at_classical_thermal_displacements_percent_of_harmonic": 18, "four_phonon_percent_of_heat_carrying_phonons_scattering": 12, "tunnelling_percent_of_conductivity": 6}, "structure": {"cell": {"a": 3.775, "c": 18.621}, "sites": [["Ba", "3a", 0, 0, 0], ["Sr", "3b", 0, 0, 0.5], ["O", "6c", 0, 0, 0.2448]], "relaxed_in": "r²SCAN", "starting_structure": "a calculated one from the Materials Project"}, "ground_state": {"method": "r²SCAN", "program": "dft", "energy_above_hull_meV_per_atom": 23, "magnetic_order": "none"}, "notes_on_the_results": {"notes": ["The conductivity would be 14% higher without four-phonon scattering, and 1% lower in the relaxation-time approximation.", "Our own correction for the longest sound waves, which phono3py's mesh samples poorly, gives 8% of the conductivity.", "Tunnelling isn't calculated again for the mean values without four-phonon scattering, with one isotope of each element and in grains, but is held at 0.23 W/(m K).", "By the fitted force constants, the lowest optical mode at Γ is 77 cm⁻¹, moving the atoms mostly perpendicular to c, with 50% of its kinetic energy on Sr and 45% on Ba; and the lowest mode of the waves that double the cell, at q = (0, 0, 3/2), is 52 cm⁻¹, moving the atoms mostly perpendicular to c, with 99% of its kinetic energy on Ba.", "At 300 K its phonons are strongly damped. Heat then also shifts their frequencies, which is left out, and can change the value by a third or more.", "A separate calculation of its harmonic spectrum, by frozen waves, found no imaginary mode at its own wavevectors.", "The remaining notes are on the crystal's structure and ground state.", "Learned potentials relaxed some other structures of this formula and put them higher, and DFT didn't calculate them, so one may still be lower."]}, "run_times": {"this_property": ["Drawing of randomly displaced supercells: 1 s on 4 vCPUs (AMD EPYC).", "r²SCAN single point, 110 runs: from 5 s (24 atoms, 4 k-points) to 21 s (32 atoms, 2×2×2 k-mesh) on 4 vCPUs (AMD EPYC), summing to 21 min.", "r²SCAN single point, 2 runs (32 atoms, 18 k-points): 9 to 12 s each on 16 vCPUs (AMD EPYC).", "r²SCAN DFPT permittivity and Born charges with their ground state (4 atoms, 108 k-points, further k-points of its own for the field's response): 5 s on 4 vCPUs (AMD EPYC 9R45).", "phono3py and FourPhonon, phonon Boltzmann transport with three-phonon scattering and randomly sampled four-phonon processes, after a fit of force constants to given forces (4 atoms, 3,249 three-phonon q-points): 2.6 min on 16 vCPUs (AMD EPYC).", "Together these used 2.2 vCPU-hours."]}}